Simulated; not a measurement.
{"formula": "SrSeO4", "space_group": "P2_1/c", "property": "the gap in a hybrid made for molecules, with unscreened exchange at long range", "method": {"name": "a long-range corrected hybrid, starting from the crystal as relaxed in r²SCAN", "program": "dft", "settings": {"hybrid": "CAM-B3LYP"}, "run_in": "CAM-B3LYP", "as_run": ["The DFT code calculated the crystal as relaxed in r²SCAN, with no atom moved, in CAM-B3LYP, which has 19% exact exchange at short range and 65% at long range, with parameters fitted to molecules."], "in_general": "CAM-B3LYP (Yanai et al., 2004) and LC-ωPBE (Vydrov and Scuseria, 2006) lack a crystal's screening. Spin–orbit coupling and zero-point motion are left out. Allowing for those, in our tests CAM-B3LYP's gaps were 1 to 3 eV too wide in semiconductors and main-group oxides, and LC-ωPBE's 4 to 5, reaching 5 and 7 with partly filled d shells. CAM-B3LYP was within about 1 eV in alkali halides and alkaline-earth fluorides. The DFT code gives the levels and the moments. Our own scripts find the band edges, taking levels between the k-mesh's points from a like hybrid of shorter range."}, "notes": ["The DFT code calculated the crystal as relaxed in r²SCAN, with no atom moved, in CAM-B3LYP, which has 19% exact exchange at short range and 65% at long range, with parameters fitted to molecules."], "values": {"band_gap_by_CAM-B3LYP_in_eV": 9.16}, "structure": {"cell": {"a": 6.871, "b": 7.355, "c": 8.665, "beta": 127.03}, "sites": [["Sr", "4e", 0.1787, 0.1567, 0.2795], ["Se", "4e", 0.3085, 0.665, 0.1935], ["O", "4e", 0.1165, 0.6621, 0.6148], ["O", "4e", 0.1913, 0.5047, 0.2469], ["O", "4e", 0.3287, 0.6099, 0.0194], ["O", "4e", 0.4108, 0.2152, 0.1241]], "relaxed_in": "r²SCAN", "starting_structure": "a measured one from the Crystallography Open Database"}, "notes_on_the_results": {"notes": ["Band gap (CAM-B3LYP): 9.16 eV, indirect, from the zone-boundary point k = (0.5, 0, 0) to Γ. The least direct gap is 9.18 eV, at Γ. r²SCAN's own gap is 4.67 eV, and its least direct gap is 4.68 eV. Here k is in the reciprocal axes of the conventional cell."]}, "run_times": {"this_calculation": ["CAM-B3LYP single point (24 atoms, 20 k-points): 2.0 min on 16 vCPUs (Intel Xeon).", "The DFT code, double-range-separated hybrid single point with band energies (24 atoms, 20 k-points, bands at 6 k-points): 82 s on 16 vCPUs (AMD EPYC).", "Together these used 53 vCPU-minutes."]}}